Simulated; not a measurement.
{"formula": "Mn2Fe3V(PO4)6", "space_group": "R3", "property": "Bader charges", "method": {"name": "r²SCAN+U (U = 1.7 eV on Mn, 2.5 eV on Fe and 1 eV on V), with Bader's analysis of the density", "program": "our DFT code", "known_error": "In our tests on over 100 crystals, our DFT code's and VASP's mean charges of an element differed by 0.01 e in the median, and by about 0.3 e at most, in perchlorates, where our DFT code's match a calculation with all the electrons."}, "notes": ["Sites are numbered by element in the order of the structure's list, and are given only where an element's atoms differ by 0.05 e or more.", "A Bader charge is not an oxidation state: in a salt it's usually smaller, and in an alloy it also counts how the atoms share the space.", "Our own script averages the atoms' charges, and gives any maximum of the density on a bond between two like atoms of a non-metal or metalloid to those atoms.", "The remaining notes are on the crystal's structure and ground state.", "In our tests on oxides, the gap in r²SCAN with a U missed measured ones by 0.5 eV on average, and was about as often too wide as too narrow.", "r²SCAN+U can choose the wrong magnetic order, or give one to a crystal that really has none."], "structure": {"cell": {"a": 8.555, "c": 20.865}, "sites": [["Mn", "3a", 0, 0, -0.0008], ["Mn", "3a", 0, 0, 0.4996], ["Fe", "3a", 0, 0, 0.144], ["Fe", "3a", 0, 0, 0.3528], ["Fe", "3a", 0, 0, 0.6418], ["V", "3a", 0, 0, 0.8515], ["P", "9b", 0.0411, 0.6706, 0.9141], ["P", "9b", 0.0409, 0.3727, 0.4135], ["O", "9b", 0.0074, 0.1834, 0.8071], ["O", "9b", 0.0116, 0.8379, 0.9157], ["O", "9b", 0.0285, 0.1903, 0.424], ["O", "9b", 0.1427, 0.6771, 0.8541], ["O", "9b", 0.1427, 0.6836, 0.9755], ["O", "9b", 0.1436, 0.4677, 0.3542], ["O", "9b", 0.1644, 0.6839, 0.2428], ["O", "9b", 0.167, 0.4793, 0.743]], "relaxed_in": "r²SCAN+U (U = 1.7 eV on Mn, 2.5 eV on Fe and 1 eV on V)", "starting_structure": "a calculated one from the Materials Project"}, "values": {"mean_charges_e": {"Mn": 1.64, "Fe": 2.07, "V": 2.46, "P": 3.9, "O": -1.47}, "charges_of_unlike_sites_e": {"O1": -1.29, "O2": -1.44, "O3": -1.52, "O4": -1.5, "O5": -1.49, "O6": -1.5, "O7": -1.52, "O8": -1.52}, "mean_basin_volumes_Å3": {"Mn": 11.4, "Fe": 7.5, "V": 6.3, "P": 2.8, "O": 15.3}}, "ground_state": {"method": "r²SCAN+U", "program": "our DFT code", "energy_above_hull_meV_per_atom": 18, "magnetic_order": "ferrimagnetic"}, "run_times": {"this_property": ["Our DFT code, r²SCAN+U single point with Bader charges (36 atoms, 98 k-points, spin-polarised): 86 s on 16 vCPUs (AMD EPYC)."]}}